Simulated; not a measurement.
{"formula": "LaMgAu2Ga2", "space_group": "P-3m1", "property": "Bader charges", "method": {"name": "r²SCAN, with Bader's analysis of the density", "program": "our DFT code", "known_error": "In our tests on over 100 crystals, our DFT code's and VASP's mean charges of an element differed by 0.01 e in the median, and by about 0.3 e at most, in perchlorates, where our DFT code's match a calculation with all the electrons."}, "notes": ["A Bader charge is not an oxidation state: in a salt it's usually smaller, and in an alloy it also counts how the atoms share the space.", "Our own script averages the atoms' charges, and gives any maximum of the density on a bond between two like atoms of a non-metal or metalloid to those atoms.", "Electrons between the atoms, as in an electride, count as an atom's unless the density has a maximum there.", "The values leave out spin–orbit coupling."], "values": {"mean_charges_e": {"La": 1.6, "Mg": 1.61, "Au": -1.54, "Ga": -0.07}, "mean_basin_volumes_Å3": {"La": 23.2, "Mg": 6.0, "Au": 28.7, "Ga": 18.9}}, "structure": {"cell": {"a": 4.454, "c": 7.251}, "sites": [["La", "1a", 0, 0, 0], ["Mg", "1b", 0, 0, 0.5], ["Au", "2d", "1/3", "2/3", 0.307], ["Ga", "2d", "1/3", "2/3", 0.7109]], "relaxed_in": "r²SCAN", "starting_structure": "a calculated one from the Alexandria database"}, "ground_state": {"method": "r²SCAN", "program": "our DFT code", "energy_above_hull_meV_per_atom": 24, "magnetic_order": "none"}, "run_times": {"this_property": ["Our DFT code, r²SCAN single point with Bader charges (6 atoms, 847 k-points): 19 s on 4 vCPUs (AMD EPYC)."]}}